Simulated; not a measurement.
{"formula": "CrNi9Sn2", "space_group": "P4/mmm", "property": "magnetocrystalline anisotropy and orbital moments", "method": {"name": "r²SCAN with spin–orbit coupling, in the projected form, by second variation, summed by tetrahedra", "program": "dft", "known_error": "On 20 ferromagnetic metals in our tests, given their measured structures and orders, it had the measured easy direction for 16 and the anisotropy constant within a factor of two for 10, but another order can reverse its sign. r²SCAN has no unique form for spins that can tilt. On 60 random magnets with small cells, in the DFT code but with smearing, older PAW data and coarser k-meshes, the spin–orbit part in its multicollinear form, which we trust less, differed from the projected form's by a median of 21%, and had the other sign for 6. In the projected form, second variation came within 10% of self-consistent runs for 56 of the 58 of those that had both."}, "notes": ["The anisotropy is for 0 K, and includes the dipolar energy. We haven't tested the orbital moments against measurements.", "An element's sites are numbered as they come in the structure.", "The remaining notes are on the crystal's structure and ground state.", "r²SCAN puts the magnetic metals Cr, Fe and Co too low in energy beside many of their compounds, so one that has been made can seem unstable, most of all where that element is among its competing phases.", "r²SCAN can give a metal moments that are too large, or that the real one lacks, and can choose the wrong order."], "caution": "Some of these results are doubtful; see the notes after them.", "values": {"anisotropy_constant_MJ_per_m3": -0.057, "anisotropy_energy_meV_per_magnetic_atom": -0.052, "easy_plane_at_right_angles_to": "c", "direction_is_clear_of_the_k_point_error": true, "spin_magnetisation_T": 0.15, "orbital_moments_μB": {"spins along c": {"Cr": -0.001, "Ni1": 0.022, "Ni3": 0.003, "Ni4": 0.012}, "spins along a": {"Cr": 0.004, "Ni1": 0.021, "Ni3": 0.001, "Ni4": 0.015}}}, "structure": {"cell": {"a": 3.645, "c": 10.836}, "sites": [["Cr", "1a", 0, 0, 0], ["Ni", "1c", 0.5, 0.5, 0], ["Ni", "2e", 0, 0.5, 0.5], ["Ni", "2h", 0.5, 0.5, 0.3284], ["Ni", "4i", 0, 0.5, 0.1544], ["Sn", "2g", 0, 0, 0.3278]], "relaxed_in": "r²SCAN", "starting_structure": "a calculated one from the Alexandria database"}, "ground_state": {"method": "r²SCAN", "program": "dft", "energy_above_hull_meV_per_atom": 25, "magnetic_order": "ferromagnetic", "kind_of_order_is_decided_in_this_method": false}, "notes_on_the_results": {"notes": ["Spin–orbit coupling is added to the collinear state by second variation. In r²SCAN the spin moments within atomic spheres are Cr 2.32, Ni1 −0.16, Ni4 −0.10 μB.", "The spins lie in the plane at right angles to c. Along c they cost 0.052 meV per magnetic atom more, so K = −0.057 MJ/m³, to within about 0.027 from the k-points and how they are summed.", "In meV per magnetic atom, the energy along a less that along c is made of −0.052 from spin–orbit coupling in second variation with smearing, +0.024 from removing the smearing and −0.023 from the dipolar fields between the atoms (without a sample's shape). Half the change in each element's spin–orbit energy is Cr +0.050, Ni −0.143, Sn +0.049. That splits what two elements cause together equally between them, and would add up to the first part if second order were exact.", "Orbital moments are means over a site's atoms, projected on orthogonalised (Löwdin) atomic orbitals, in second variation, and positive where parallel to the atom's spin.", "The anisotropy field 2|K|/M would be 0.96 T, but no field, magnetic hardness or energy product is given as a value where μ₀M is under 0.2 T.", "The elements' parts nearly cancel, so second variation may be far off a self-consistent result.", "The dipolar part is summed over the spin density of the run without spin–orbit coupling. It leaves out each atom's field on itself, taking an atom to be all the points that lie nearest to it.", "In its projected form, r²SCAN sees the spin density only along the direction that is being tested, so a tilt of the spins away from that direction has no exchange field.", "The finest k-mesh has 2,304 points. The directions' energies are summed on it by tetrahedra, which have no smearing but converge more slowly with the k-mesh. The density, the spin and orbital moments and the elements' shares have a Gaussian smearing of 0.1 eV. The PAW data and the cutoff, of 528 eV, are the defaults of the DFT code.", "The remaining notes are on the crystal's structure and ground state.", "The magnetic order is undecided, since the lowest states are too close to rank with confidence."]}, "run_times": {"this_property": ["r²SCAN single point (12 atoms, 288 k-points, spin-polarised): 29 s on 4 vCPUs (Intel Xeon).", "NumPy and SciPy, dipolar sum over the spin density: 5 s on 4 vCPUs (Intel Xeon).", "r²SCAN single point with force-theorem magnetic anisotropy, continued from the converged state (12 atoms, 288 k-points, 2,304-point k-mesh for the non-self-consistent bands, spin-polarised): 4.0 min on 4 vCPUs (Intel Xeon).", "Together these used 18 vCPU-minutes."]}}